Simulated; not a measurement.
{"formula": "K3Pu3SbSe8", "space_group": "R-3m", "property": "relaxed structure and formation energy", "method": {"name": "r²SCAN+rVV10", "program": "dft", "known_error": "On compounds of Pa to Cm in our tests, with or without rVV10, it missed over 50 measured formation enthalpies by 0.07 to 0.08 eV per atom and 147 volumes by 2.2% on average."}, "notes": ["A learned potential took the relaxation's first steps, and DFT finished it. No distortion of lower symmetry was looked for, except any that an order of spins or orbitals brings, so the crystal may be unstable against one.", "The values with spin–orbit coupling rest on a further run, with no atom moved and the spins started along c. All the others leave it out. With Pa to Cm we haven't tested the coupling's effect on the formation energy against measurement, and it can differ much between functionals and between programs.", "The hull is built from a list of measured and predicted phases of these elements, in the same method. Most of those were relaxed by a learned potential and then loosely by DFT, which in a few left the potential's cell as it was.", "In our tests the cohesive energies of Th to Cm missed by up to 1 eV per atom.", "The density takes Pu's mass number as 244.", "The states at the Fermi level are averaged over about 0.1 eV.", "A label such as Se1 counts that element's sites, in the structure's order.", "The formation energy is relative to bcc K, distorted δ-Pu (not its usual form, antiferromagnetic in r²SCAN+rVV10, unlike the real metal), rhombohedral Sb and trigonal Se.", "Our list of phases has no other structure of this formula, so none was compared.", "A partly filled 5f shell has several states in r²SCAN, and a calculation can end in one that is up to 0.1 eV per atom above the lowest, with another gap and another ranking of the magnetic orders.", "The moments on plutonium are the spins alone, without the orbital moment, which opposes the spin and is usually as large or larger. The real moments on plutonium, and their order, may be quite different, or they may vanish. With five 5f electrons plutonium's real moment is about 1 μB at most, and with six it is zero, so a larger spin here doesn't mean a larger real moment.", "Plutonium has no stable isotope, so this crystal is radioactive.", "r²SCAN+rVV10 can give a metal moments that are too large, or that the real one lacks, and can choose the wrong order."], "caution": "Some of these results are doubtful; see the notes after them.", "values": {"formation_energy_eV_per_atom": -1.511, "energy_above_hull_meV_per_atom": 18, "cohesive_energy_eV_per_atom": 4.06, "band_gap_eV": 0.0, "states_at_fermi_level_per_eV_per_atom": 0.68, "unenhanced_sommerfeld_coefficient_mJ_per_K2_per_mol_of_atoms": 1.6, "density_g_per_cm3": 5.7, "volume_Å3_per_atom": 31.15, "magnetic_order": "ferromagnetic", "kind_of_order_is_decided_in_this_method": false, "net_moment_μB_per_formula_unit": 14.0, "formation_energy_with_spin_orbit_eV_per_atom": -1.503, "band_gap_with_spin_orbit_eV": 0.0, "states_at_fermi_level_with_spin_orbit_per_eV_per_atom": 0.73, "dimensions_of_bonding": 3, "is_polar": false, "nearest_neighbours_Å": {"Sb–Se": 2.87, "Pu–Se": 2.88, "K–Se": 3.28}, "neighbours": {"K": "6 Se (2 at 3.28 and 4 at 3.31 Å) [KSe₆ octahedron, angles 79 to 101°]", "Pu": "6 Se (4 at 2.88 and 2 at 2.91 Å) [PuSe₆ octahedron, angles 85 to 95°]", "Sb": "6 Se at 2.87 Å [SbSe₆ octahedron, angles 86 to 94°]", "Se1": "3 Pu at 2.91 Å and 3 K at 3.28 Å", "Se2": "1 Sb at 2.87 Å, 2 Pu at 2.88 Å and 2 K at 3.31 Å"}, "lowest_mixture_of_other_formulas": [{"formula": "KPuSe2", "space_group": "R-3m", "share_of_atoms": 0.533, "formation_energy_eV_per_atom": -1.837, "structure_is_from": "Alexandria"}, {"formula": "KSbSe2", "space_group": "P-1", "share_of_atoms": 0.267, "formation_energy_eV_per_atom": -0.814, "structure_is_from": "the Materials Project"}, {"formula": "PuSe2", "space_group": "P2_1/c", "share_of_atoms": 0.2, "formation_energy_eV_per_atom": -1.658, "structure_is_by_analogy": true}], "energy_above_that_mixture_meV_per_atom": 18}, "structure": {"cell": {"a": 8.452, "c": 22.655}, "sites": [["K", "9d", 0.5, 0, 0.5], ["Pu", "9e", 0.5, 0, 0], ["Sb", "3a", 0, 0, 0], ["Se", "6c", 0, 0, 0.2632], ["Se", "18h", 0.1671, 0.8329, 0.5991]], "relaxed_in": "r²SCAN+rVV10", "before_relaxation": {"source": "a calculated one from the Alexandria database", "space_group": "R-3m", "cell": {"a": 8.506, "c": 23.092}, "sites": [["K", "9d", 0.5, 0, 0.5], ["Pu", "9e", 0.5, 0, 0], ["Sb", "3a", 0, 0, 0], ["Se", "6c", 0, 0, 0.2653], ["Se", "18h", 0.1662, 0.8338, 0.6002]]}}, "notes_on_the_results": {"notes": ["Through its 6 Se, Pu shares edges with 4 Pu and 2 Sb. Through its 6 Se, Sb shares edges with 6 Pu. That count leaves out K.", "The magnetic order is undecided, since the lowest states are too close to rank with confidence.", "Any gap is under 0.05 eV. Its Fermi level lies less than 0.1 eV below a gap of about 0.4 eV, with 1 hole between them for every 15 atoms. r²SCAN puts the filled 5f levels of plutonium too high and the empty ones too low, which can close a gap, and then makes its magnetic order unreliable."]}, "run_times": {"relaxation_and_ground_state": ["The learned potential PET-OMat, first guess at the structure, which DFT may not use (15 atoms): 10 s on 4 vCPUs (AMD EPYC).", "r²SCAN+rVV10 single point (15 atoms, 25 k-points, spin-polarised): 2.6 min on 4 vCPUs (Intel Xeon).", "r²SCAN+rVV10 single point, 11 runs (spin-polarised): from 48 s (30 atoms, 49 k-points, light settings) to 2.4 h (60 atoms, 64 k-points, light settings) on 16 vCPUs (Intel Xeon), summing to 3.4 h.", "r²SCAN+rVV10 single point (60 atoms, 64 k-points, spin-polarised): 45 min on 32 vCPUs (Intel Xeon).", "r²SCAN+rVV10 relaxation (15 atoms, 108 k-points, spin-polarised, 6 steps): 7.5 min on 16 vCPUs (Intel Xeon).", "r²SCAN+rVV10 relaxation, 2 runs (60 atoms, spin-polarised, 4 steps): 49 min (64 k-points) and 3.1 h (24 k-points) on 32 vCPUs (Intel Xeon).", "r²SCAN+rVV10 relaxation, with its SCF unconverged (60 atoms, 24 k-points, spin-polarised): 57 min on 16 vCPUs (Intel Xeon).", "r²SCAN+rVV10 single point, with its SCF unconverged (60 atoms, 64 k-points, spin-polarised): 53 min on 32 vCPUs (Intel Xeon).", "r²SCAN+rVV10 single point, out of memory (60 atoms, 64 k-points, spin-polarised): 2 s on 32 vCPUs (Intel Xeon).", "r²SCAN+rVV10 single point with band energies, 2 runs (15 atoms, 256 k-points, spin-polarised): 86 s (bands at 24 k-points) and 4.4 min (bands at 65 k-points) on 16 vCPUs.", "r²SCAN+rVV10 single point with density of states (15 atoms, 50 k-points, 400-point k-mesh for the density of states, spin-polarised): 2.2 min on 16 vCPUs (Intel Xeon).", "r²SCAN+rVV10+SOC single point with density of states (15 atoms, 50 k-points, 400-point k-mesh for the density of states): 15 min on 16 vCPUs (Intel Xeon).", "Together these used 256 vCPU-hours."]}}